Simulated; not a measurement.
{"formula": "TaCu2Zn", "space_group": "P4/mmm", "property": "Bader charges", "method": {"name": "r²SCAN, with Bader's analysis of the density", "program": "our DFT code", "known_error": "In our tests on over 100 crystals, our DFT code's and VASP's mean charges of an element differed by 0.01 e in the median, and by about 0.3 e at most, in perchlorates, where our DFT code's match a calculation with all the electrons."}, "notes": ["A Bader charge is not an oxidation state: in a salt it's usually smaller, and in an alloy it also counts how the atoms share the space.", "Our own script averages the atoms' charges, and gives any maximum of the density on a bond between two like atoms of a non-metal or metalloid to those atoms.", "Electrons between the atoms, as in an electride, count as an atom's unless the density has a maximum there.", "The values leave out spin–orbit coupling."], "structure": {"cell": {"a": 2.804, "c": 6.927}, "sites": [["Ta", "1a", 0, 0, 0], ["Cu", "2h", 0.5, 0.5, 0.2721], ["Zn", "1b", 0, 0, 0.5]], "relaxed_in": "r²SCAN", "starting_structure": "a calculated one from the Alexandria database"}, "values": {"mean_charges_e": {"Ta": 0.78, "Cu": -0.46, "Zn": 0.14}, "mean_basin_volumes_Å3": {"Ta": 15.2, "Cu": 13.4, "Zn": 12.3}}, "ground_state": {"method": "r²SCAN", "program": "our DFT code", "energy_above_hull_meV_per_atom": 74, "magnetic_order": "none"}, "run_times": {"this_property": ["Our DFT code, r²SCAN single point with Bader charges (4 atoms, 3,888 k-points): 21 s on 4 vCPUs (AMD EPYC)."]}}